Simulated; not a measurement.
{"formula": "Sc12ZrIn3", "space_group": "P4/mmm", "property": "magnetic ground state among collinear orders", "method": {"name": "r²SCAN", "program": "dft", "known_error": "On metals with no moment on V to Ni or in an f shell in our tests, it told rightly whether a magnet has a net moment or is an antiferromagnet in 4 of 7, gave moments to 7 of 18 that have no magnetic order, and made weak magnets' moments several times too large. Its competing phases and elements may have used any of our builds. Put on one zero, their energies agreed within 0.13 meV per atom in nine of ten, but about one magnetic run in fifty ended in another state."}, "notes": ["The moments are spins alone, and a site's is that within a sphere whose radius is about 0.4 of its atom's shortest bond.", "A label such as Sc1 counts that element's sites, in the structure's order.", "The polarisation is averaged over about 0.1 eV.", "r²SCAN can give a metal moments that are too large, or that the real one lacks, and can choose the wrong order."], "caution": "Some of these results are doubtful; see the notes after them.", "structure": {"cell": {"a": 4.547, "c": 18.169}, "sites": [["Sc", "1a", 0, 0, 0], ["Sc", "1b", 0, 0, 0.5], ["Sc", "2g", 0, 0, 0.2547], ["Sc", "4i", 0, 0.5, 0.1258], ["Sc", "4i", 0, 0.5, 0.3758], ["Zr", "1c", 0.5, 0.5, 0], ["In", "1d", 0.5, 0.5, 0.5], ["In", "2h", 0.5, 0.5, 0.2519]], "relaxed_in": "r²SCAN", "starting_structure": "a calculated one from the Alexandria database"}, "values": {"magnetic_order": "ferromagnetic", "kind_of_order_is_decided_in_this_method": false, "net_moment_μB_per_formula_unit": 4.89, "magnetisation_T": 0.15, "site_moments_μB": {"Sc1": -0.09, "Sc2": 0.44, "Sc3": 0.47, "Sc4": [0.28, -0.05], "Sc5": 0.48, "In1": -0.06, "In2": -0.06}, "spin_polarisation_at_fermi_level_percent": 46, "list_of_orders": [{"order": "spins opposed in none of the Sc2–Sc5 pairs at 3.20 Å, none of the Sc4–Sc4 pairs at 3.21 Å and all at 4.57 Å", "energy_meV_per_magnetic_atom": -1.8}, {"order": "parallel spins", "energy_meV_per_magnetic_atom": -1.5}, {"order": "parallel spins (0.5 μB on only 7/11 of the Sc)", "energy_meV_per_magnetic_atom": 0}]}, "ground_state": {"method": "r²SCAN", "program": "dft", "energy_above_hull_meV_per_atom": 36}, "notes_on_the_results": {"notes": ["By their coarse meshes of k-points, the list's energies can be several meV off.", "The magnetic order is undecided, since the lowest states are too close to rank with confidence. One of them has opposed spins and no net moment, and the values are for another.", "This is the lowest state found from 36 collinear starts. The list's distances and energies, per magnetic atom, are from rougher runs with fewer k-points, on the structure relaxed from parallel spins. With the full k-points, and relaxed only where that promised a gain, the best other state lies 0.1 meV per magnetic atom higher. The list leaves out further states, from +1.9 up. The atoms that count as magnetic here are 3/4 of the Sc."]}}